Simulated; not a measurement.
{"formula": "Mg2GaPN4", "space_group": "Pmn2_1", "property": "point defect", "of": {"defect": "Ga on N's site", "site": ["N", "4b", 0.2226, 0.8126, 0.089]}, "method": {"name": "DD-RSH-CAM supercell at one k-point, with the atoms held where r²SCAN left them after a search in PBEsol, and corrected for its size", "program": "VASP 6.6.1, with our DFT code for the band gap and the permittivities, and pydefect 0.10.1 for the correction", "known_error": "This sort of defect wasn't checked systematically, but donors' levels deeper than 0.1 eV were 0.4 eV from measured ones on average, and anion vacancies' 0.2 eV."}, "notes": ["The remaining notes are on the crystal's structure and ground state.", "The gap in r²SCAN is typically 20 to 30% too narrow, by our tests."], "caution": "Some of these results are doubtful; see the notes after them.", "structure": {"cell": {"a": 6.144, "b": 5.633, "c": 5.075}, "sites": [["Mg", "4b", 0.2479, 0.171, 0], ["Ga", "2a", 0, 0.3542, 0.4933], ["P", "2a", 0, 0.6644, 0.9904], ["N", "2a", 0, 0.3924, 0.1112], ["N", "2a", 0, 0.6553, 0.667], ["N", "4b", 0.2226, 0.8126, 0.089]], "relaxed_in": "r²SCAN", "starting_structure": "a calculated one from the Alexandria database"}, "values": {"host_band_gap_eV": 4.91, "stable_charges": [4, 3, 2, 1, 0, -1, -2], "further_charges_may_be_stable": true, "transition_levels": [{"charges": "+4/+3", "above_valence_band_eV": 1.04, "below_conduction_band_eV": 3.87}, {"charges": "+3/+2", "above_valence_band_eV": 1.56, "below_conduction_band_eV": 3.35}, {"charges": "+2/+1", "above_valence_band_eV": 2.04, "below_conduction_band_eV": 2.87}, {"charges": "+1/0", "above_valence_band_eV": 2.93, "below_conduction_band_eV": 1.98}, {"charges": "0/-1", "above_valence_band_eV": 3.54, "below_conduction_band_eV": 1.37}, {"charges": "-1/-2", "above_valence_band_eV": 4.53, "below_conduction_band_eV": 0.38}]}, "ground_state": {"method": "r²SCAN", "program": "our DFT code", "energy_above_hull_meV_per_atom": 34, "magnetic_order": "none"}, "notes_on_the_results": {"notes": ["Charges from +4 to −2 were calculated, in a supercell of 64 atoms whose images lie 9.8 Å apart. There, at one mean-value k-point, away from Γ, VASP relaxed 24 defect structures with PBEsol, and then, with r²SCAN, the best at each charge that the defect held. A relaxation stops, often at its first step in the second functional, once it is predicted to gain under 4 meV more in the first or 8 meV in the second, and that gain is counted. One that runs out of steps may have up to 50 meV left. The size correction (after Kumagai and Oba) uses a static permittivity of 7.3 to 9.7 by axis. Of three sites it is on the one that is lowest at a charge of −2, by 1.07 and 1.70 eV in PBEsol. Its other charges were started only there, and on another site its levels may differ.", "VASP then ran DD-RSH-CAM on seven of the defect's structures and on the perfect cell, with the atoms held. Those are the states that were stable in r²SCAN or might become so, and the hybrid hasn't tested any other charge. The valence-band top is the perfect cell's highest level, moved by r²SCAN's step from its k-point to the true top, and the gap of 4.9 eV is DD-RSH-CAM's by our DFT code. DD-RSH-CAM's share of exact exchange falls from 100% at short range to 23% at long range, which is the inverse of the crystal's electronic permittivity, and is half way between at 0.3 Å.", "As the Fermi level rises through the gap, the defect's charge goes from +4 to +3, then +2, then +1, then 0, then −1, then −2. (+4/+3) lies 1.04 eV above the valence-band top and 3.87 eV below the conduction-band bottom. (+3/+2) lies 1.56 eV above the valence-band top and 3.35 eV below the conduction-band bottom. (+2/+1) lies 2.04 eV above the valence-band top and 2.87 eV below the conduction-band bottom. (+1/0) lies 2.93 eV above the valence-band top and 1.98 eV below the conduction-band bottom. (0/−1) lies 3.54 eV above the valence-band top and 1.37 eV below the conduction-band bottom. (−1/−2) lies 4.53 eV above the valence-band top and 0.38 eV below the conduction-band bottom.", "Counting from the valence-band top, the study from r²SCAN's energies, in HSE06's gap of 4.0 eV, has (+4/+3) at 0.27 eV; (+3/+2) at 0.93 eV; (+2/+1) at 1.46 eV; (+1/0) at 2.33 eV; (0/−1) at 2.94 eV; (−1/−2) at 3.96 eV. That puts (+4/+3) 3.78 eV, (+3/+2) 3.12 eV, (+2/+1) 2.59 eV, (+1/0) 1.72 eV, (0/−1) 1.11 eV and (−1/−2) 0.09 eV below HSE06's conduction-band bottom.", "At a charge of −2, it has 1 P at 2.15 Å, 1 Ga at 2.29 Å and 3 Mg at 2.31 to 2.91 Å, where N had 1 P at 1.68 Å, 1 Ga at 2.01 Å and 3 Mg at 2.07 to 3.00 Å, and lies 0.4 Å off the site. At a charge of −1, with one unpaired electron and 50% of the atoms' spin on one Ga, it has 1 P at 2.15 Å, 1 Ga at 2.30 Å and 2 Mg at 2.36 to 2.46 Å, where N had 1 P at 1.68 Å, 1 Ga at 2.01 Å and 2 Mg at 2.08 Å, and lies 0.4 Å off the site. At a charge of 0, it has 1 P at 2.16 Å, 1 Ga at 2.32 Å and 2 Mg at 2.36 to 2.67 Å, where N had 1 P at 1.68 Å, 1 Ga at 2.01 Å and 2 Mg at 2.08 Å, and lies 0.4 Å off the site. At a charge of +1, with one unpaired electron and 47% of the atoms' spin on one Ga, it has 1 P at 2.22 Å, 1 Ga at 2.34 Å and 2 Mg at 2.47 to 2.71 Å, where N had 1 P at 1.68 Å, 1 Ga at 2.01 Å and 2 Mg at 2.08 Å, and lies 0.4 Å off the site, and 2 Mg atoms have moved 0.6 to 0.8 Å away from the defect's site. At a charge of +2, it has 1 Ga at 2.38 Å, 1 P at 2.39 Å, 3 Mg at 2.70 to 3.05 Å and 2 N at 2.77 to 2.87 Å, where N had 1 P at 1.68 Å, 1 Ga at 2.01 Å and 3 Mg at 2.07 to 3.00 Å, and lies 0.7 Å off the site, and one Mg atom has moved 1.3 Å away from the defect's site.", "At a charge of 0, DD-RSH-CAM leaves a force of 1.0 eV/Å, net of any in the perfect cell, on an atom, so that state might gain up to some tenths of an eV by relaxing.", "No charge more positive than +4 was calculated, though it may reach one, so a level may be missing. Only the nearest neighbours are listed, so longer bonds may be left out.", "In the study in r²SCAN, the last hole at a charge of +4 is bound hardly more deeply, if at all, than one that traps itself in the perfect crystal, which gains perhaps 0.16 eV with its self-interaction avoided. So it may belong or pass to the host, and that charge may not be stable."]}, "run_times": {"this_property": ["Our DFT code, r²SCAN DFPT permittivity and Born charges with their ground state (16 atoms, 54 k-points, further k-points of its own for the field's response): 17 s on 16 vCPUs (AMD EPYC).", "Our DFT code, RPA@r²SCAN dielectric matrix at one q-point with its ground state (16 atoms, 2 k-points, 733 empty bands, 150 eV screening cutoff): 10 s on 16 vCPUs (AMD EPYC).", "Our DFT code, DD-RSH-CAM single point (16 atoms, 36 k-points): 41 s on 16 vCPUs (AMD EPYC).", "Our DFT code, DD-RSH-CAM's screened stand-in single point with band energies (16 atoms, 36 k-points, bands at 1 k-point): 38 s on 16 vCPUs (Intel Xeon).", "Our DFT code, r²SCAN single point (16 atoms, 54 k-points): 19 s on 4 vCPUs (Intel Xeon Platinum 8375C).", "Our DFT code, HSE06 single point with band energies (16 atoms, 36 k-points, bands at 1 k-point): 40 s on 16 vCPUs (AMD EPYC).", "Our DFT code, r²SCAN single point with band energies (16 atoms, 108 k-points, bands at 4 k-points): 10 s on 4 vCPUs (Intel Xeon 6975P-C).", "Our DFT code, r²SCAN DFPT Γ-point phonons, permittivity and Born charges with their ground state (16 atoms, 54 k-points, further k-points of its own for the field's response): 47 s on 16 vCPUs (AMD EPYC).", "pydefect, finite-size charge corrections, 32 runs: 2 to 3 s each on 4 vCPUs, summing to 74 s.", "Its runs, timed or not, include those on the perfect crystal, and the semilocal search for the defect's structures."]}}